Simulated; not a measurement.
{"formula": "Ba2CuAgAs2", "space_group": "P-6m2", "property": "band gap", "method": {"name": "HSE06, without phonons or spin–orbit coupling, but for the values that name the coupling", "program": "dft", "known_error": "In our tests on 80 compounds of Cu or Ag, HSE06 missed the measured gap by 0.35 eV on average, and was usually too narrow."}, "notes": ["The change that spin–orbit coupling makes to the gap is from HSE06 made self-consistent with it."], "structure": {"cell": {"a": 4.481, "c": 9.016}, "sites": [["Ba", "2g", 0, 0, 0.2475], ["Cu", "1c", "1/3", "2/3", 0], ["Ag", "1f", "2/3", "1/3", 0.5], ["As", "1d", "1/3", "2/3", 0.5], ["As", "1e", "2/3", "1/3", 0]], "relaxed_in": "r²SCAN+rVV10", "starting_structure": "a calculated one from the Open Quantum Materials Database"}, "values": {"band_gap_eV": 0.51, "gap_type": "indirect", "valence_top_at": "Γ", "conduction_bottom_at": "M", "least_direct_gap_eV": 0.8, "least_direct_gap_at": "Γ", "band_gap_with_spin_orbit_eV": 0.45, "least_direct_gap_with_spin_orbit_eV": 0.74}, "ground_state": {"method": "r²SCAN+rVV10", "program": "dft", "energy_above_hull_meV_per_atom": 22, "band_gap_eV": 0.15, "magnetic_order": "none"}, "run_times": {"this_property": ["HSE06 single point with band energies, 2 runs (6 atoms, 108 k-points): 25 s (bands at 2 k-points) and 28 s (bands at 3 k-points) on 16 vCPUs (AMD EPYC).", "r²SCAN+SOC single point with band energies (6 atoms, 108 k-points, with a search for the band edges over many further k-points): 10 s on 16 vCPUs (AMD EPYC).", "HSE06+SOC single point (6 atoms, 108 k-points): 74 s on 16 vCPUs (AMD EPYC).", "HSE06+SOC single point with band energies (6 atoms, 108 k-points, bands at 3 k-points): 4.8 min on 16 vCPUs (AMD EPYC).", "r²SCAN single point, 2 runs (6 atoms): 8 s (75 k-points) and 12 s (324 k-points) on 4 vCPUs (AMD EPYC).", "r²SCAN single point with band energies, 2 runs (6 atoms, 196 k-points): 10 s (bands at 8 k-points) and 23 s (bands at 77 k-points) on 4 vCPUs (AMD EPYC).", "Together these used 1.9 vCPU-hours."]}}